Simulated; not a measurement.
{"formula": "FeNi", "space_group": "C2/m", "property": "surface energy and work function", "of": {"face": "(0 0 1)", "termination": "Ni, with Fe at 0.95 Å beneath it as cut"}, "method": {"name": "r²SCAN on a slab", "program": "dft", "known_error": "In our r²SCAN tests on four faces of Fe and Ni, work functions were 0.25 to 1.0 eV too low, and Fe's mean surface energy matched measurement; other magnets' are untested."}, "notes": ["The slab was started in the crystal's magnetic order, and no other was tried at the face.", "The surface stress is rough: in our test on one face of a metal, it went from 0.8 to 1.9 N/m with the mesh and the thickness.", "The moments are sizes, for each element's outermost atoms, however deep those lie. Each is within a sphere whose radius is about 0.4 of its atom's shortest bond, so a change in that bond at the face changes the value by that alone.", "The slab is bare and stoichiometric. A learned potential (PET-OMat) chose its cut and starting positions, from which r²SCAN relaxed it. A reconstruction may have been missed, and no other thickness was tried.", "The remaining notes are on the crystal's structure and ground state.", "r²SCAN puts the magnetic metals Cr, Fe and Co too low in energy beside many of their compounds, so one that has been made can seem unstable, most of all where that element is among its competing phases.", "r²SCAN can give a metal moments that are too large, or that the real one lacks, and can choose the wrong order."], "caution": "The crystal's structure or ground state is in some doubt; see the notes after the results.", "values": {"surface_energy_J_per_m2": 2.5, "work_function_eV": 4.58, "tensile_surface_stress_averaged_over_directions_N_per_m": 1.7, "outer_atoms_move_out_from_slab_middle_A": {"Ni": -0.09}, "moment_within_spheres_of_topmost_atoms_μB": {"Ni": 0.93, "Fe": 3.0}, "their_moment_within_spheres_in_the_crystal_μB": {"Ni": 0.79, "Fe": 2.97}}, "structure": {"cell": {"a": 8.32, "b": 2.516, "c": 4.359, "beta": 99.94}, "sites": [["Fe", "4i", 0.1212, 0, 0.3557], ["Ni", "4i", 0.3718, 0, 0.1352]], "relaxed_in": "r²SCAN", "starting_structure": "a calculated one from the Alexandria database", "slab": {"atoms": 12, "thickness_A": 12.9, "surface_cell": {"a": 2.52, "b": 4.35, "gamma": 106.8}}}, "ground_state": {"method": "r²SCAN", "program": "dft", "energy_above_hull_meV_per_atom": 46, "magnetic_order": "ferromagnetic"}, "notes_on_the_results": {"notes": ["The cut breaks 38.2 Fe–Ni (2.49 Å) and 28.7 Ni–Ni (2.50 to 2.61 Å) bonds per nm², for the two new faces together.", "Another cut of this face gives 2.46 J/m².", "The remaining notes are on the crystal's structure and ground state.", "The crystal lies 46 meV per atom above another structure of this formula, a measured one (COD 9010017) in space group P4/mmm."]}, "run_times": {"this_property": ["The learned potential PET-OMat, first guess at the structure, which DFT may not use (4 atoms): 9 s on 4 vCPUs (Intel Xeon).", "The learned potential PET-OMat, screening and relaxations of candidate slabs, 3 runs (at most 96 atoms): from 18 s (1 face) to 75 s (13 faces) on 16 vCPUs, summing to 1.9 min.", "r²SCAN relaxation in a fixed cell, 5 runs (spin-polarised, cell with vacuum): from 22 s (12 atoms, 135 k-points, 5 steps) to 44 s (16 atoms, 105 k-points, 4 steps) on 16 vCPUs (AMD EPYC), summing to 3.0 min.", "r²SCAN single point, 8 runs (spin-polarised): from 24 s (12 atoms, 286 k-points, cell with vacuum) to 83 s (16 atoms, 220 k-points, cell with vacuum) on 16 vCPUs (AMD EPYC), summing to 6.3 min.", "Together these used 3.0 vCPU-hours.", "These runs were for 5 cuts of its faces together."]}}